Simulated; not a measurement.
{"formula": "CeTe3", "space_group": "Cmcm", "property": "a calculation that gave no result", "of": {"calculation": "magnetocrystalline anisotropy", "settings": {"functional": "r2SCAN", "self-consistent": false}}, "method": {"name": "magnetocrystalline anisotropy, for the crystal as relaxed in r²SCAN+rVV10", "program": "dft"}, "notes": ["The remaining notes are on the crystal's structure and ground state.", "r²SCAN leaves the 4f electron of trivalent Ce at the Fermi level, which can make an insulator a metal. A partly filled 4f shell has several states in r²SCAN, and a calculation can end in one that is up to 0.1 eV per atom above the lowest.", "r²SCAN+rVV10 can give a metal moments that are too large, or that the real one lacks, and can choose the wrong order."], "caution": "The crystal's structure or ground state is in some doubt; see the notes after the results.", "structure": {"cell": {"a": 4.421, "b": 25.991, "c": 4.361}, "sites": [["Ce", "4c", 0, 0.1688, 0.25], ["Te", "4c", 0, 0.2957, 0.25], ["Te", "4c", 0, 0.5719, 0.25], ["Te", "4c", 0, 0.9285, 0.25]], "relaxed_in": "r²SCAN+rVV10", "starting_structure": "a calculated one from the Materials Project"}, "ground_state": {"method": "r²SCAN+rVV10", "program": "dft", "energy_above_hull_meV_per_atom": 23, "magnetic_order": "ferromagnetic", "kind_of_order_is_decided_in_this_method": false}, "notes_on_the_results": {"notes": ["The anisotropy is not settled, since the spins' response to spin–orbit coupling could not be solved.", "The remaining notes are on the crystal's structure and ground state.", "The crystal lies 23 meV per atom above another structure of this formula, one from the Materials Project in space group Cmcm, which starts out like this one and relaxes to a lower minimum.", "The magnetic order is undecided, since the lowest states are too close to rank with confidence.", "The magnetic order is in doubt, since the runs that ranked the orders may have filled the orbitals differently.", "An earlier run with moments ended about 25 meV per atom below the ground state that is given, in a state of the electrons that the final runs didn't find again. So the crystal's energy is probably too high by about that, and the differences between its magnetic orders are in doubt."]}, "run_times": {"this_calculation": ["r²SCAN single point with force-theorem magnetic anisotropy, stopped by an error (8 atoms, 243 k-points, spin-polarised): 72 s on 16 vCPUs (AMD EPYC)."]}}